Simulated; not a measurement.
{"formula": "Nb2Rh2SnGe", "space_group": "Pm", "property": "relaxed structure and formation energy", "method": {"name": "r²SCAN", "program": "dft", "known_error": "On alloys and other crystals with few anions or none in our tests, it missed measured formation enthalpies by 0.05 eV per atom and volumes by 1.5% on average. Its competing phases and elements may have used any of our builds. Put on one zero, their energies agreed within 0.13 meV per atom in nine of ten, but about one magnetic run in fifty ended in another state."}, "notes": ["A learned potential took the relaxation's first steps, and DFT finished it. No distortion of lower symmetry was looked for, except any that an order of spins or orbitals brings, so the crystal may be unstable against one.", "The values with spin–orbit coupling rest on a further run, with no atom moved. All the others leave it out.", "The hull is built from a list of measured and predicted phases of these elements, in the same method. Most of those were relaxed by a learned potential and then loosely by DFT, which in a few left the potential's cell as it was.", "In our tests the cohesive energies of 22 transition metals missed by 0.4 eV per atom on average, and a compound carries its elements' errors in proportion.", "A label such as Nb1 counts that element's sites, in the structure's order.", "The formation energy is relative to bcc Nb, fcc Rh, grey Sn and diamond Ge.", "Our list of phases has no other structure of this formula, so none was compared.", "In an intermetallic compound, boride, carbide or silicide of a transition metal, the gap in r²SCAN can be too wide as well as too narrow."], "values": {"formation_energy_eV_per_atom": -0.605, "energy_above_hull_meV_per_atom": 20, "cohesive_energy_eV_per_atom": 5.75, "band_gap_eV": 0.81, "gap_is_direct": false, "least_direct_gap_eV": 1.03, "density_g_per_cm3": 8.72, "volume_Å3_per_atom": 18.51, "magnetic_order": "none", "formation_energy_with_spin_orbit_eV_per_atom": -0.605, "band_gap_with_spin_orbit_eV": 0.8, "least_direct_gap_with_spin_orbit_eV": 1.01, "dimensions_of_bonding": 3, "is_polar": true, "nearest_neighbours_Å": {"Nb–Rh": 2.53, "Rh–Ge": 2.57, "Rh–Sn": 2.63}, "neighbours": {"Nb1": "4 Rh (1 at 2.54, 1 at 2.55 and 2 at 2.60 Å), 5 Ge (1 at 2.98, 2 at 3.01 and 2 at 3.02 Å) and 1 Sn at 3.07 Å", "Nb2 and Nb8": "4 Rh at 2.60 to 2.68 Å, 2 Ge at 2.99 to 3.06 Å and 4 Sn at 3.01 to 3.08 Å", "Nb3 and Nb5": "4 Rh at 2.57 to 2.78 Å, 3 Ge at 2.97 to 3.00 Å and 3 Sn at 3.05 to 3.10 Å", "Nb4 and Nb6": "4 Rh at 2.53 to 2.71 Å, 2 Sn at 3.01 to 3.04 Å and 4 Ge at 3.00 to 3.03 Å", "Nb7": "4 Rh (1 at 2.63, 1 at 2.64 and 2 at 2.65 Å), 1 Ge at 2.98 Å and 5 Sn (2 at 3.03, 2 at 3.04 and 1 at 3.11 Å)", "Rh1, Rh4 and Rh6": "4 Nb at 2.53 to 2.64 Å, 3 Ge at 2.58 to 2.62 Å and 1 Sn at 2.67 to 2.69 Å", "Rh2": "4 Sn (1 at 2.63 and 3 at 2.64 Å) and 4 Nb (2 at 2.65, 1 at 2.68 and 1 at 2.71 Å)", "Rh3, Rh7 and Rh8": "4 Nb at 2.57 to 2.71 Å, 2 Ge at 2.57 to 2.59 Å and 2 Sn at 2.66 to 2.68 Å", "Rh5": "1 Ge at 2.57 Å, 4 Nb (1 at 2.60, 2 at 2.61 and 1 at 2.78 Å) and 3 Sn (2 at 2.64 and 1 at 2.66 Å)", "Sn1, Sn2, Sn3 and Sn4": "4 Rh at 2.63 to 2.69 Å and 6 Nb at 3.01 to 3.11 Å", "Ge1, Ge2, Ge3 and Ge4": "4 Rh at 2.57 to 2.62 Å and 6 Nb at 2.97 to 3.06 Å"}, "lowest_mixture_of_other_formulas": [{"formula": "NbRhGe", "space_group": "Pnma", "share_of_atoms": 0.5, "formation_energy_eV_per_atom": -0.671, "structure_is_from": "the Materials Project"}, {"formula": "NbRhSn", "space_group": "F-43m", "share_of_atoms": 0.5, "formation_energy_eV_per_atom": -0.579}], "energy_above_that_mixture_meV_per_atom": 20}, "structure": {"cell": {"a": 10.487, "b": 4.278, "c": 10.502, "beta": 109.49}, "sites": [["Nb", "1a", 0, 0, 0], ["Nb", "1a", 0.2432, 0, 0.7519], ["Nb", "1a", 0.4943, 0, 0.4885], ["Nb", "1a", 0.7486, 0, 0.2468], ["Nb", "1b", 0.1209, 0.5, 0.3646], ["Nb", "1b", 0.3688, 0.5, 0.1229], ["Nb", "1b", 0.6264, 0.5, 0.8764], ["Nb", "1b", 0.8697, 0.5, 0.6215], ["Rh", "1a", 0.2423, 0, 0.999], ["Rh", "1a", 0.4972, 0, 0.7476], ["Rh", "1a", 0.74, 0, 0.4902], ["Rh", "1a", 0.9987, 0, 0.2421], ["Rh", "1b", 0.1196, 0.5, 0.6289], ["Rh", "1b", 0.3695, 0.5, 0.3636], ["Rh", "1b", 0.6285, 0.5, 0.1282], ["Rh", "1b", 0.878, 0.5, 0.8782], ["Sn", "1a", 0.4966, 0, 0.9989], ["Sn", "1a", 0.7474, 0, 0.7463], ["Sn", "1a", 0.9969, 0, 0.4955], ["Sn", "1b", 0.3699, 0.5, 0.6198], ["Ge", "1a", 0.2464, 0, 0.2459], ["Ge", "1b", 0.1213, 0.5, 0.8742], ["Ge", "1b", 0.6211, 0.5, 0.37], ["Ge", "1b", 0.8731, 0.5, 0.1223]], "relaxed_in": "r²SCAN", "before_relaxation": {"source": "a calculated one from the Open Quantum Materials Database", "space_group": "Pm", "cell": {"a": 10.556, "b": 4.306, "c": 10.571, "beta": 109.49}, "sites": [["Nb", "1a", 0, 0, 0], ["Nb", "1a", 0.2437, 0, 0.7517], ["Nb", "1a", 0.4946, 0, 0.489], ["Nb", "1a", 0.7486, 0, 0.247], ["Nb", "1b", 0.121, 0.5, 0.3648], ["Nb", "1b", 0.3689, 0.5, 0.1229], ["Nb", "1b", 0.6266, 0.5, 0.8766], ["Nb", "1b", 0.8701, 0.5, 0.6218], ["Rh", "1a", 0.2423, 0, 0.9989], ["Rh", "1a", 0.4975, 0, 0.7478], ["Rh", "1a", 0.7404, 0, 0.4905], ["Rh", "1a", 0.9985, 0, 0.242], ["Rh", "1b", 0.1201, 0.5, 0.6289], ["Rh", "1b", 0.3698, 0.5, 0.3639], ["Rh", "1b", 0.6284, 0.5, 0.1285], ["Rh", "1b", 0.8783, 0.5, 0.8784], ["Sn", "1a", 0.4965, 0, 0.999], ["Sn", "1a", 0.7478, 0, 0.7465], ["Sn", "1a", 0.9971, 0, 0.4954], ["Sn", "1b", 0.3703, 0.5, 0.6197], ["Ge", "1a", 0.2465, 0, 0.2462], ["Ge", "1b", 0.1217, 0.5, 0.8743], ["Ge", "1b", 0.6212, 0.5, 0.3705], ["Ge", "1b", 0.873, 0.5, 0.1226]]}}, "notes_on_the_results": {"notes": ["No moments survive from a start with parallel spins.", "The band gap is indirect, from a point near k = (0.5, 0.25, −0.5) to the zone-boundary point k = (0, 0.5, 0). The least direct gap lies at Γ. Here k is in the reciprocal axes of the conventional cell."]}, "run_times": {"relaxation_and_ground_state": ["The learned potential PET-MAD, first guess at the structure, which DFT may not use (24 atoms): 13 s on 4 vCPUs (AMD EPYC).", "r²SCAN single point, 3 runs (24 atoms): from 24 s (24 k-points, spin-polarised) to 54 s (128 k-points) on 16 vCPUs (Intel Xeon), summing to 2.0 min.", "r²SCAN single point (24 atoms, 24 k-points): 41 s on 4 vCPUs (Intel Xeon).", "r²SCAN relaxation (24 atoms, 48 k-points, 5 steps): 52 s on 16 vCPUs (Intel Xeon).", "r²SCAN single point with band energies, 3 runs (24 atoms, 60 k-points): from 34 s (bands at 15 k-points) to 1.7 min (bands at 117 k-points) on 16 vCPUs (Intel Xeon), summing to 3.3 min.", "r²SCAN+SOC single point with band energies (24 atoms, 24 k-points, bands at 12 k-points): 2.0 min on 16 vCPUs (Intel Xeon).", "Together these used 2.2 vCPU-hours."]}}